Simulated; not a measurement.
{"material": "amorphous SiO₂/largely crystalline HfO₂ with an oxide layer of 50% Ac and 50% Zr", "family": "dipole layers between amorphous silica and largely crystalline hafnia", "design": {"dopant": "Zr", "codopant": "Ac", "share": 50}, "added_cations_1e14_per_cm2": {"Ac": 3.63, "Zr": 3.63}, "method": "Learned potentials made this structure. NEP89 quenched the two films, and PET-MAD relaxed them, and then, with every mass set to 25 u, melted the middle of the stack at 5000 K, held it at 3200 K for 4.5 ps, cooled it to 1400 K in 9 ps and then to 100 K, and relaxed it. r²SCAN at 500 eV (PAW, Γ point, dipole correction) then relaxed it for up to 12 steps, towards 0.12 eV/Å. Atoms tagged 0 stayed where the potentials put them, and those tagged 2 moved as one body. The undoped stacks' and crystalline oxides' values were calculated beforehand in the DFT code, with the same PAW files. A threshold shift is the vacuum step of a blank, which is the same stack with a layer of HfO₂, less this stack's.", "check_against_measurements": "This method missed its check: for six elements, differences between mean shifts were 0.32 V off, where 0.25 was allowed and predicting no change gives 0.44. That supports a large change's direction, and not its size. The other quantities are unchecked. No measured shift was compared for Ac. No measured shift was compared for Zr.", "limits": "There is no silicon channel, gate metal or fixed charge, and the layer was put at the interface by hand. The potentials have no explicit long-range electrostatics. PET-MAD's energies favour large dipoles more than r²SCAN's do, so it probably exaggerates differences between layers. The slab's free faces can set its gap. The melt's height is fixed by an assumed volume for each oxide, which the added thickness mostly repeats.", "note": "This is one small glass. Its step scatters from glass to glass by 0.6 to 1.2 V, depending on the layer, so only the mean of many is a prediction. A state's shares are as the DFT code divides it among the atoms, and another division would give other shares.", "zero_of_the_shifts": "The blank only adds HfO₂ to HfO₂, which should shift nothing, yet its vacuum step lies 0.26 ± 0.05 V from that of the stack with no layer, for an unknown cause. So the zero of these shifts is unsure by about that much, and those from the blank were mostly more negative than the measured ones.", "threshold_shift_of_all_cells_V": {"mean": -0.488, "standard_error": 0.071, "cells": 126, "mean_from_the_stack_with_no_layer": -0.225}, "r2SCAN": {"vacuum_step_hafnia_less_silica_eV": -0.706, "slab_gap_eV": 4.28, "highest_filled_state_shares": {"Si": 0.0, "O": 0.95, "Hf": 0.02, "Ac": 0.01, "Zr": 0.01}, "lowest_empty_state_shares": {"Si": 0.06, "O": 0.57, "Hf": 0.24, "Ac": 0.09, "Zr": 0.04}, "threshold_shift_V": -0.687, "largest_force_left_eV_per_angstrom": 0.114, "dopants": {"Ac": {"effective_coordination_number": 5.33, "oxygen_bond_angstrom": 2.525, "share_of_its_oxygens_on_Si": 0.35, "share_of_its_oxygens_on_Hf": 0.45}, "Zr": {"effective_coordination_number": 5.35, "oxygen_bond_angstrom": 2.087, "share_of_its_oxygens_on_Si": 0.11, "share_of_its_oxygens_on_Hf": 0.67}}, "Si_O_Si_bridges": 45, "oxygens_on_one_Si": 6, "O_O_bonds": 0}, "structure_from_the_learned_potentials": {"cell_angstrom": [10.5, 10.5, 30.0], "elements": "Si O O O O O O O O O Si Si O Si O O O O O Si O O Si Si Si O O Si O O O O O Si Si Si Si O O O Si O Si O O Si O Si O O O O O O O Si Si O O Si O Si Si O O Si O O O O O Si Hf Hf O Hf Hf O O O Hf O Hf O O O O O O O O O O O Hf Hf O O O O O O O O O O O Hf O O O Hf O Hf Hf O Hf O O Hf O Hf Hf O O Hf O O Hf O O Hf Hf O Hf O O O Hf O Hf O O Hf O Ac Zr O O Zr Ac O O O O Ac O Ac O O Zr Zr O O O O", "tags": "0100100000001111101000011001101000111101010101101010101100100110000111101112121222122222222111221122211212211212121112121222111221112121111212211111111111111111111111", "positions_angstrom": [[1.001, 0.464, 6.483], [0.071, 1.424, 10.228], [0.733, 9.462, 5.857], [10.414, 1.648, 6.142], [2.606, 8.296, 11.351], [9.079, 9.995, 8.821], [3.467, 5.588, 7.696], [7.79, 6.24, 5.495], [2.524, 7.428, 5.87], [0.857, 7.606, 7.808], [3.625, 1.691, 6.947], [9.263, 5.832, 6.078], [0.235, 3.844, 11.594], [3.808, 9.337, 11.702], [6.862, 1.515, 12.88], [7.679, 4.036, 12.389], [7.009, 6.519, 11.894], [1.061, 4.887, 8.045], [1.343, 1.454, 12.517], [0.24, 6.236, 8.438], [2.949, 3.075, 7.434], [9.174, 3.035, 8.175], [0.988, 7.881, 6.206], [6.875, 4.987, 11.299], [4.203, 3.359, 10.804], [4.939, 6.402, 5.547], [7.831, 2.153, 6.117], [7.238, 1.032, 14.45], [0.517, 6.667, 10.032], [4.55, 7.909, 7.627], [4.949, 2.101, 10.124], [6.599, 3.22, 8.175], [0.977, 0.293, 8.089], [2.572, 4.368, 8.308], [7.909, 2.409, 12.054], [0.037, 0.04, 9.379], [0.99, 7.964, 11.021], [7.342, 8.97, 10.69], [10.41, 6.859, 5.485], [5.139, 8.463, 12.264], [3.802, 6.824, 6.662], [5.349, 4.475, 11.162], [9.294, 2.764, 6.551], [7.738, 4.833, 9.916], [5.089, 1.95, 6.279], [6.279, 7.854, 11.234], [3.069, 4.034, 9.839], [7.906, 3.385, 9.152], [7.207, 4.282, 17.037], [3.947, 0.714, 8.18], [3.492, 0.059, 12.762], [9.305, 6.053, 7.702], [7.838, 2.34, 10.423], [6.349, 5.993, 7.657], [0.266, 7.678, 12.416], [2.896, 1.598, 13.072], [7.565, 9.588, 9.151], [6.233, 4.165, 5.72], [9.363, 1.847, 12.522], [6.339, 5.727, 6.05], [6.504, 0.295, 8.925], [4.981, 0.66, 9.399], [0.204, 2.277, 11.624], [2.498, 0.951, 6.035], [7.126, 8.416, 8.132], [6.422, 2.822, 6.588], [9.533, 4.225, 5.826], [0.54, 9.364, 10.346], [5.566, 7.201, 9.932], [3.587, 2.774, 12.184], [4.411, 10.003, 10.363], [5.906, 7.376, 8.362], [1.735, 2.932, 20.416], [8.858, 2.68, 20.402], [7.079, 9.024, 16.995], [8.815, 6.909, 24.086], [5.382, 7.852, 20.29], [1.811, 8.163, 22.501], [3.504, 9.361, 20.811], [1.815, 0.188, 22.696], [3.564, 9.575, 22.985], [5.314, 8.163, 22.503], [3.542, 10.434, 19.037], [0.067, 5.759, 24.509], [3.564, 2.952, 24.456], [8.814, 5.436, 22.7], [0.064, 8.199, 24.458], [5.312, 2.912, 22.5], [7.06, 2.951, 24.456], [7.064, 8.201, 24.461], [3.565, 0.512, 24.51], [3.588, 3.556, 20.928], [1.999, 1.331, 19.186], [3.49, 6.811, 20.127], [3.564, 4.324, 22.985], [0.064, 9.574, 22.988], [0.04, 4.099, 20.788], [1.145, 4.655, 14.419], [0.065, 2.951, 24.454], [7.063, 0.512, 24.515], [1.815, 2.914, 22.5], [7.072, 9.262, 20.809], [5.47, 6.634, 18.55], [3.565, 5.761, 24.512], [1.502, 6.777, 18.229], [8.813, 8.163, 22.503], [5.316, 0.188, 22.696], [0.169, 0.197, 19.348], [10.491, 9.182, 16.735], [5.313, 5.438, 22.697], [3.581, 7.165, 16.75], [7.064, 9.574, 22.99], [4.794, 1.485, 18.999], [1.816, 6.908, 24.083], [7.065, 10.491, 18.868], [8.836, 6.74, 18.425], [1.975, 8.448, 16.853], [8.813, 0.187, 22.701], [1.918, 4.433, 19.087], [5.315, 1.659, 24.084], [7.047, 4.062, 20.772], [8.814, 1.659, 24.085], [5.314, 6.909, 24.086], [7.062, 5.762, 24.51], [5.338, 9.369, 18.931], [3.511, 5.72, 18.189], [9.508, 1.671, 18.582], [0.065, 0.511, 24.51], [1.815, 1.661, 24.083], [0.037, 6.781, 20.442], [0.08, 9.304, 20.877], [1.767, 7.859, 20.369], [7.063, 4.325, 22.985], [0.041, 1.523, 20.841], [0.065, 4.324, 22.984], [7.169, 1.503, 20.311], [5.196, 4.155, 18.845], [7.138, 6.754, 20.462], [8.782, 7.968, 20.377], [1.817, 5.439, 22.693], [0.078, 5.309, 18.897], [3.56, 8.202, 24.455], [8.813, 2.913, 22.501], [5.418, 2.836, 20.378], [1.708, 9.282, 18.88], [0.165, 10.383, 14.463], [6.993, 5.258, 18.863], [7.181, 1.48, 17.566], [3.254, 4.193, 16.766], [8.812, 8.053, 16.805], [5.344, 2.707, 16.582], [2.807, 1.988, 14.634], [8.995, 7.035, 15.194], [10.494, 4.293, 17.045], [2.009, 8.917, 14.982], [9.931, 5.656, 13.3], [3.43, 9.958, 17.087], [5.124, 8.946, 15.682], [8.886, 9.505, 18.963], [7.776, 2.403, 15.175], [8.85, 2.842, 16.95], [1.519, 3.465, 15.814], [5.776, 0.661, 15.092], [8.823, 4.104, 18.952], [8.276, 10.306, 14.512], [0.038, 1.968, 15.847]]}, "structure_after_r2SCAN": {"cell_angstrom": [10.5, 10.5, 30.0], "elements": "Si O O O O O O O O O Si Si O Si O O O O O Si O O Si Si Si O O Si O O O O O Si Si Si Si O O O Si O Si O O Si O Si O O O O O O O Si Si O O Si O Si Si O O Si O O O O O Si Hf Hf O Hf Hf O O O Hf O Hf O O O O O O O O O O O Hf Hf O O O O O O O O O O O Hf O O O Hf O Hf Hf O Hf O O Hf O Hf Hf O O Hf O O Hf O O Hf Hf O Hf O O O Hf O Hf O O Hf O Ac Zr O O Zr Ac O O O O Ac O Ac O O Zr Zr O O O O", "tags": "0100100000001111101000011001101000111101010101101010101100100110000111101112121222122222222111221122211212211212121112121222111221112121111212211111111111111111111111", "positions_angstrom": [[1.001, 0.464, 6.483], [0.003, 1.359, 10.184], [0.733, 9.462, 5.857], [10.414, 1.648, 6.142], [2.644, 8.105, 11.18], [9.079, 9.995, 8.821], [3.467, 5.588, 7.696], [7.79, 6.24, 5.495], [2.524, 7.428, 5.87], [0.857, 7.606, 7.808], [3.625, 1.691, 6.947], [9.263, 5.832, 6.078], [0.184, 3.758, 11.359], [3.799, 9.186, 11.558], [6.79, 1.174, 12.526], [7.545, 3.87, 12.385], [6.975, 6.43, 11.909], [1.061, 4.887, 8.045], [1.27, 1.378, 12.425], [0.24, 6.236, 8.438], [2.949, 3.075, 7.434], [9.174, 3.035, 8.175], [0.988, 7.881, 6.206], [6.814, 4.895, 11.319], [4.158, 3.302, 10.79], [4.939, 6.402, 5.547], [7.831, 2.153, 6.117], [7.13, 0.473, 14.034], [0.466, 6.624, 10.026], [4.55, 7.909, 7.627], [4.926, 2.06, 10.111], [6.599, 3.22, 8.175], [0.977, 0.293, 8.089], [2.572, 4.368, 8.308], [7.829, 2.263, 11.976], [0.036, 0.002, 9.354], [1.004, 7.923, 10.95], [7.358, 8.909, 10.672], [10.41, 6.859, 5.485], [5.112, 8.349, 12.211], [3.802, 6.824, 6.662], [5.276, 4.437, 11.156], [9.294, 2.764, 6.551], [7.713, 4.808, 9.948], [5.089, 1.95, 6.279], [6.31, 7.779, 11.217], [3.04, 4.011, 9.833], [7.906, 3.385, 9.152], [7.12, 3.708, 16.612], [3.947, 0.714, 8.18], [3.34, -0.11, 12.54], [9.305, 6.053, 7.702], [7.829, 2.292, 10.347], [6.349, 5.993, 7.657], [0.254, 7.75, 12.34], [2.829, 1.419, 12.924], [7.565, 9.588, 9.151], [6.233, 4.165, 5.72], [9.305, 1.822, 12.466], [6.339, 5.727, 6.05], [6.504, 0.295, 8.925], [4.983, 0.624, 9.391], [0.132, 2.207, 11.563], [2.498, 0.951, 6.035], [7.126, 8.416, 8.132], [6.422, 2.822, 6.588], [9.533, 4.225, 5.826], [0.618, 9.331, 10.271], [5.582, 7.146, 9.918], [3.534, 2.659, 12.136], [4.458, 9.878, 10.264], [5.906, 7.376, 8.362], [1.639, 2.18, 19.978], [8.772, 1.922, 19.962], [6.993, 8.481, 16.592], [8.719, 6.066, 23.657], [5.285, 7.095, 19.873], [1.715, 7.32, 22.072], [3.419, 8.576, 20.404], [1.718, -0.654, 22.267], [3.468, 8.733, 22.556], [5.218, 7.321, 22.074], [3.465, 9.681, 18.64], [-0.029, 4.916, 24.08], [3.468, 2.11, 24.027], [8.718, 4.594, 22.271], [-0.032, 7.356, 24.029], [5.216, 2.07, 22.071], [6.964, 2.108, 24.027], [6.967, 7.359, 24.032], [3.469, -0.33, 24.081], [3.497, 2.765, 20.489], [1.94, 0.591, 18.782], [3.392, 6.046, 19.767], [3.468, 3.481, 22.556], [-0.032, 8.731, 22.559], [-0.063, 3.323, 20.38], [1.121, 4.228, 14.123], [-0.031, 2.108, 24.025], [6.967, -0.331, 24.086], [1.718, 2.071, 22.071], [6.959, 8.494, 20.382], [5.355, 5.898, 18.145], [3.469, 4.919, 24.083], [1.421, 6.086, 17.888], [8.717, 7.321, 22.074], [5.22, -0.655, 22.267], [0.084, -0.53, 18.913], [10.443, 8.633, 16.358], [5.217, 4.595, 22.268], [3.485, 6.516, 16.38], [6.968, 8.731, 22.561], [4.794, 0.672, 18.594], [1.72, 6.066, 23.654], [6.9, 9.803, 18.419], [8.768, 6.114, 18.044], [1.9, 7.792, 16.452], [8.717, -0.656, 22.272], [1.785, 3.682, 18.655], [5.219, 0.816, 23.654], [6.961, 3.282, 20.371], [8.718, 0.817, 23.656], [5.218, 6.066, 23.657], [6.966, 4.92, 24.081], [5.22, 8.587, 18.498], [3.408, 5.062, 17.809], [9.516, 1.019, 18.149], [-0.031, -0.331, 24.081], [1.719, 0.818, 23.654], [-0.072, 6.024, 20.076], [-0.018, 8.534, 20.438], [1.656, 7.101, 19.939], [6.967, 3.482, 22.556], [-0.057, 0.743, 20.43], [-0.031, 3.482, 22.555], [7.106, 0.744, 19.922], [5.135, 3.384, 18.436], [7.048, 6.001, 20.043], [8.678, 7.239, 19.942], [1.721, 4.596, 22.264], [-0.041, 4.603, 18.53], [3.464, 7.36, 24.026], [8.717, 2.07, 22.072], [5.352, 2.067, 19.951], [1.635, 8.561, 18.486], [0.123, 9.823, 14.082], [6.883, 4.529, 18.449], [7.134, 0.864, 17.208], [3.181, 3.634, 16.4], [8.734, 7.531, 16.508], [5.237, 2.1, 16.159], [2.844, 1.629, 14.502], [8.901, 6.593, 14.858], [10.328, 3.783, 16.642], [2.051, 8.278, 14.602], [10.012, 5.475, 13.022], [3.328, 9.292, 16.692], [4.987, 8.277, 15.226], [8.769, 8.844, 18.552], [7.615, 1.813, 14.839], [8.76, 2.213, 16.552], [1.393, 2.999, 15.515], [5.68, 0.033, 14.642], [8.713, 3.403, 18.553], [8.209, 9.798, 13.962], [-0.056, 1.466, 15.466]]}, "run_times": ["melt and quench of 2 cells with the learned potential PET-MAD, 64 runs (166 atoms): 3,029 to 5,940 s each on 4 vCPUs (AMD EPYC, Intel Xeon).", "r²SCAN relaxation, 128 runs (166 atoms): 300 to 3,095 s each on 16 vCPUs (AMD EPYC, Intel Xeon).", "HSE06 single point, 4 runs (166 atoms): 790 to 1,558 s each on 16 vCPUs (AMD EPYC, Intel Xeon)."]}